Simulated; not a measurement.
{"formula": "Sr2IrPt3Sn4", "space_group": "P-4m2", "property": "Bader charges", "method": {"name": "r²SCAN, with Bader's analysis of the density", "program": "our DFT code", "known_error": "In our tests on over 100 crystals, our DFT code's and VASP's mean charges of an element differed by 0.01 e in the median, and by about 0.3 e at most, in perchlorates, where our DFT code's match a calculation with all the electrons."}, "notes": ["Sites are numbered by element in the order of the structure's list, and are given only where an element's atoms differ by 0.05 e or more.", "A Bader charge is not an oxidation state: in a salt it's usually smaller, and in an alloy it also counts how the atoms share the space.", "Our own script averages the atoms' charges, and gives any maximum of the density on a bond between two like atoms of a non-metal or metalloid to those atoms.", "Electrons between the atoms, as in an electride, count as an atom's unless the density has a maximum there.", "The values leave out spin–orbit coupling."], "values": {"mean_charges_e": {"Sr": 1.44, "Ir": -1.01, "Pt": -1.32, "Sn": 0.52}, "charges_of_unlike_sites_e": {"Pt1": -1.01, "Pt2": -1.47}, "mean_basin_volumes_Å3": {"Sr": 18.9, "Ir": 25.5, "Pt": 27.2, "Sn": 20.8}}, "structure": {"cell": {"a": 4.549, "c": 11.015}, "sites": [["Sr", "2g", 0, 0.5, 0.2458], ["Ir", "1a", 0, 0, 0], ["Pt", "1b", 0.5, 0.5, 0], ["Pt", "2g", 0, 0.5, 0.632], ["Sn", "1c", 0.5, 0.5, 0.5], ["Sn", "1d", 0, 0, 0.5], ["Sn", "2g", 0, 0.5, 0.8735]], "relaxed_in": "r²SCAN", "starting_structure": "a calculated one from the Alexandria database"}, "ground_state": {"method": "r²SCAN", "program": "our DFT code", "energy_above_hull_meV_per_atom": 18, "magnetic_order": "none"}, "run_times": {"this_property": ["Our DFT code, r²SCAN single point with Bader charges (10 atoms, 384 k-points): 39 s on 4 vCPUs (AMD EPYC)."]}}